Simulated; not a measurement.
{"formula": "MgCdCl4", "space_group": "C2/m", "property": "spin–orbit splittings at the band edges", "method": {"name": "r²SCAN with spin–orbit coupling", "program": "dft", "known_error": "In our tests on 11 semiconductors with no atom heavier than tellurium, r²SCAN's split-off energies were typically 5% under the measured ones (in Carrier and Wei, arXiv:cond-mat/0403409), while its gaps are usually too narrow, and its spin splittings have had only one test against measurement (Sakano et al., arXiv:1205.3005)."}, "notes": ["The bands, and so the gap, were made self-consistent with spin–orbit coupling, with no atom moved.", "The crystal has an inversion, which with time reversal keeps every level twofold, so no band's spins are split.", "Coordinates of k are in the reciprocal axes of the conventional cell.", "The remaining notes are on the crystal's structure and ground state.", "The gap of a halide in r²SCAN+rVV10 is typically 25 to 35% too narrow, by our tests."], "structure": {"cell": {"a": 13.327, "b": 3.719, "c": 6.489, "beta": 118.93}, "sites": [["Mg", "2a", 0, 0, 0], ["Cd", "2d", 0, 0.5, 0.5], ["Cl", "4i", 0.1215, 0, 0.8018], ["Cl", "4i", 0.3809, 0, 0.7275]], "relaxed_in": "r²SCAN+rVV10", "starting_structure": "a calculated one from the Alexandria database"}, "values": {"r²SCAN_gap_without_the_coupling_eV": 4.64, "r²SCAN_gap_with_the_coupling_eV": 4.63, "valence_top_at": "zone-boundary point k = (0, 0, 0.5)", "conduction_bottom_at": "Γ", "valence_spin_splitting_meV": 0, "valence_spin_splitting_coefficient_α_eV_Å": 0, "conduction_spin_splitting_meV": 0, "conduction_spin_splitting_coefficient_α_eV_Å": 0}, "ground_state": {"method": "r²SCAN+rVV10", "program": "dft", "energy_above_hull_meV_per_atom": 10, "magnetic_order": "none"}, "notes_on_the_results": {"notes": ["Without the coupling, neither edge is a threefold level that lies clear of the other bands, so no split-off energy is given."]}, "run_times": {"this_property": ["r²SCAN single point, 2 runs (6 atoms): 10 s (72 k-points) and 18 s (288 k-points) on 4 vCPUs (Intel Xeon).", "r²SCAN single point with band energies, 2 runs (6 atoms, 72 k-points): 7 s (bands at 25 k-points) and 13 s (bands at 113 k-points) on 4 vCPUs (Intel Xeon).", "r²SCAN+SOC single point with band energies (6 atoms, 72 k-points, with a search for the band edges over many further k-points): 9 s on 16 vCPUs (Intel Xeon).", "Together these used 5.6 vCPU-minutes."]}}